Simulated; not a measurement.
{"formula": "Y2O3", "space_group": "Pnma", "property": "quasiparticle band gap", "method": {"name": "G₀W₀ from r²SCAN, without phonons or spin–orbit coupling, but for the values that name the coupling", "program": "dft", "known_error": "In our tests on 25 oxides such as SnO₂, CaO and LaAlO₃, G₀W₀ from r²SCAN missed 12 measured band gaps by 0.4 eV on average, either way, and lay 0.3 above 13 edges of absorption."}, "notes": ["For the gap with spin–orbit coupling, each band edge is moved as the coupling moves it in r²SCAN.", "Excitons absorb light below this gap: by some tens of meV in a covalent semiconductor, by up to several tenths of an eV in an oxide, and by 1 to 4 eV where molecular ions or separate groups, such as NO₂⁻ or VO₄³⁻, hold them.", "The DFT code gives the quasiparticle levels, and our own scripts extrapolate them in plane waves and k-points and interpolate them onto a denser mesh of k-points.", "Coordinates of k are in the reciprocal axes of the conventional cell."], "caution": "Some of these results are doubtful; see the notes after them.", "structure": {"cell": {"a": 5.975, "b": 3.315, "c": 12.926}, "sites": [["Y", "4c", 0.1822, 0.25, 0.198], ["Y", "4c", 0.2594, 0.25, 0.9492], ["O", "4c", 0.0255, 0.25, 0.3916], ["O", "4c", 0.1287, 0.25, 0.7806], ["O", "4c", 0.3614, 0.25, 0.5631]], "relaxed_in": "r²SCAN", "starting_structure": "a calculated one from the Materials Cloud three-dimensional crystals database, as copied in the data set Massive Atomic Diversity"}, "values": {"band_gap_eV": 4.82, "gap_type": "direct, or nearly so", "valence_top_at": "Γ", "conduction_bottom_at": "Γ", "least_direct_gap_eV": 4.82, "numerical_error_eV": 0.1, "quasiparticle_weight_at_valence_top": 0.77, "quasiparticle_weight_at_conduction_bottom": 0.83, "gap_between_the_same_states_in_r²SCAN_eV": 3.3, "gap_between_the_same_states_with_bare_exchange_eV": 12.9, "band_gap_with_spin_orbit_eV": 4.82, "least_direct_gap_with_spin_orbit_eV": 4.82}, "measured": ["Measured on Y2O3 (Ia-3): band gap 5.5 eV.", "Measured on Y2O3 (Ia-3): band gap 5.6 eV (approximate value).", "Measured on Y2O3 (bixbyite, Ia-3): band gap 5.5 eV.", "Measured on Y2O3 (Ia-3): band gap 5.6 eV (approximate).", "Measured on Y2O3 (cubic, Ia-3): band gap 5.6 eV."], "ground_state": {"method": "r²SCAN", "program": "dft", "energy_above_hull_meV_per_atom": 101, "band_gap_eV": 3.3, "magnetic_order": "none"}, "notes_on_the_results": {"notes": ["Those differ slightly, which adds to the error of any difference between the runs, and can by itself fail a check.", "Other k-points, in another valley or along a flat band, lie so near an edge in energy that whether the gap is direct is too close to tell. Taken at face value, the valence band is 0.05 eV lower at the zone-boundary point k = (0.5, 0, 0) than at Γ.", "On 24 k-points, with the screening and the empty bands cut off at 100 eV, G₀W₀'s gap is an unconverged 4.32 eV. Extrapolating the mesh, from 8 and 24 points, changes that by 0.00 eV. Extrapolating the basis, by runs with harder PAW files and cutoffs of up to 260 eV on a coarser mesh, and by a remainder that is fitted to higher cutoffs in small cells, changes it by +0.51 eV. The numerical error is about ±0.10 eV, mostly from the basis.", "Spin–orbit coupling changes r²SCAN's gap by under 0.02 eV.", "The remaining notes are on the crystal's structure and ground state.", "The crystal lies 101 meV per atom above another structure of this formula, a measured one (COD 1513300) in space group Ia-3."]}, "run_times": {"this_property": ["G₀W₀@r²SCAN quasiparticle energies with their ground state, 2 runs (20 atoms, 661 bands, 100 eV screening cutoff): 35 s (6 k-points) and 45 s (8 k-points) on 4 vCPUs (AMD EPYC).", "G₀W₀@r²SCAN quasiparticle energies with their ground state (20 atoms, 24 k-points, 661 bands, 100 eV screening cutoff): 55 s on 16 vCPUs (AMD EPYC).", "G₀W₀@r²SCAN quasiparticle energies with their ground state (20 atoms, 6 k-points, 705 bands, 105 eV screening cutoff): 9.4 min on 4 vCPUs (AMD EPYC).", "G₀W₀@r²SCAN quasiparticle energies with their ground state (20 atoms, 6 k-points, 1,312 bands, 165 eV screening cutoff): 8.6 min on 16 vCPUs (AMD EPYC).", "G₀W₀@r²SCAN quasiparticle energies with their ground state (20 atoms, 6 k-points, 2,517 bands, 260 eV screening cutoff): 19 min on 60 vCPUs (Intel Xeon).", "r²SCAN single point with band energies (20 atoms, 36 k-points, bands at 9 k-points): 11 s on 4 vCPUs (AMD EPYC).", "r²SCAN+SOC single point with band energies (20 atoms, 36 k-points, with a search for the band edges over many further k-points): 16 s on 16 vCPUs (AMD EPYC).", "Together these used 22 vCPU-hours."]}}